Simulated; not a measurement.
{"material": "amorphous Ge₀.₆Si₀.₄O₂ on Si", "family": "amorphous insulators on silicon, germanium and other cubic channels", "design": {"channel": "Si", "host": "Ge", "guest": "Si", "share": 0.4, "nitrogen": 0}, "what": "one periodic stack of amorphous Ge₀.₆Si₀.₄O₂ and Si(001), with two interfaces", "formula": "Ge25O100Si105", "method": "A stack is periodic, with two abrupt interfaces on Si(001), and has no native oxide, interlayer, hydrogen or fixed charge. The insulator has just enough extra anions to take the electrons of the faces' cut bonds. The insulator was melted and quenched between the faces by the learned potential PET-MAD, with every mass set to 25 u, under restraints that keep the channel whole, its back bonds free of anions, the anions apart and the film unpolarised. Then r²SCAN relaxed it for up to about eight steps at one k-point, with the channel's inner planes held, and lined up the two sides by the potentials at their atoms. The insulator's edges are medians over 6 cells of the glass alone, which PET-MAD quenched and r²SCAN relaxed. They are from PBE0 with 1/ε∞ of exact exchange, in one snapshot of PET-MAD's zero-point and 300 K vibrations. The channel's edges are HSE06's at r²SCAN's lattice, with the valence edge raised as spin–orbit coupling raises r²SCAN's. The code is our DFT code, but for the channel's lattice and spin–orbit shift and the glass's ε∞, which are VASP's.", "check_against_measurements": {"summary": "This method failed its check, against internal photoemission from one group on 12 channels and photoemission from seven groups on silicon. Between channels, a change in the insulator's conduction edge over the channel's valence edge was 0.68 eV off (root mean square), where 0.5 was allowed and predicting no change gives 0.70. A change of insulator was 0.69 eV off for electrons, against 0.64, and 0.87 for holes, against 0.92. Without silica, both were about twice as far off as predicting no change. Against internal photoemission, the conduction edges of insulators other than silica lay 0.5 eV too low on silicon, on average, and 0.5 eV too high on germanium. Barriers for holes were 0.7 eV too high on average, and Al₂O₃'s and HfO₂'s on silicon 0.9 to 2.3 eV too high. Nine of the alloy channels weren't compared, SiGe among them. The channel's gap, which the barrier for electrons subtracts, is unchecked, as are the density, the permittivity and the bonds.", "properties": {}}, "caveats": ["The potential feels no long-range field, and it sets where the ions near the interface end up, and so the interface's dipole. Melting eight pairs again in r²SCAN moved their mean barriers by up to 0.7 eV, and the standard errors leave that out.", "A stack has a gap if r²SCAN gives it over 0.3 eV at its one k-point. The others are averaged in, and the mean is unsound if they are the majority.", "By our own rule, a cell is partly crystallised if its cations' strongest Bragg peak is over half a perfect crystal's. Glassy ones have 0.15 to 0.4 of it, and some lie between.", "The hybrid's gaps of these glasses can miss those of real films by about 2 eV either way. Silica's is 9.9 eV against a measured 8.9 (Afanas'ev and Stesmans, 2000)."], "this_stack": {"electron_barrier_ev": null, "hole_barrier_ev": null, "r2scan_gap_at_one_k_point_ev": 0.271}, "mean_of_all_stacks": {"electron_barrier_ev": null, "hole_barrier_ev": null, "percent_with_a_gap": 0.0}, "partly_crystallised": false, "strongest_bragg_peak_of_the_cations": 0.207, "mean_atom_of_the_channel_faces": {"bonds_to_insulator_anions": 2.125, "bonds_to_insulator_cations": 0.0, "bonds_along_the_face": 0.0, "share_with_under_four_bonds": 0.0}, "largest_force_left_ev_angstrom": 0.704, "quench_ps": 13.8, "structure_from_learned_potential": {"lattice_angstrom": [[10.88, 0.0, 0.0], [0.0, 10.88, 0.0], [0.0, 0.0, 32.404]], "sites_fractional": [["Si", 0.9832, 0.0017, 0.4182], ["Si", 0.2849, 0.2733, 0.4139], ["Si", 0.0072, 0.4262, 0.4344], ["Si", 0.2654, 0.7756, 0.4209], ["Si", 0.4692, 0.9861, 0.4189], ["Si", 0.7686, 0.2917, 0.4188], ["Si", 0.4769, 0.4921, 0.422], ["Si", 0.7806, 0.7913, 0.4205], ["Si", 0.1291, 0.3755, 0.3772], ["Si", 0.3816, 0.1273, 0.3733], ["Si", 0.1276, 0.8868, 0.3788], ["Si", 0.3732, 0.6332, 0.3791], ["Si", 0.619, 0.3865, 0.3787], ["Si", 0.8698, 0.1381, 0.3779], ["Si", 0.6255, 0.8827, 0.3799], ["Si", 0.863, 0.6477, 0.3741], ["Si", 0.0029, 0.2515, 0.3355], ["Si", 0.2504, 0.0038, 0.3346], ["Si", 0.0071, 0.7556, 0.3364], ["Si", 0.251, 0.5061, 0.3365], ["Si", 0.5072, 0.255, 0.3348], ["Si", 0.7493, 0.0055, 0.3365], ["Si", 0.5042, 0.7519, 0.337], ["Si", 0.7496, 0.5042, 0.3362], ["Si", 0.125, 0.125, 0.2938], ["Si", 0.375, 0.375, 0.2938], ["Si", 0.125, 0.625, 0.2938], ["Si", 0.375, 0.875, 0.2938], ["Si", 0.625, 0.125, 0.2938], ["Si", 0.875, 0.375, 0.2938], ["Si", 0.625, 0.625, 0.2938], ["Si", 0.875, 0.875, 0.2938], ["Si", 0.0, 0.0, 0.2518], ["Si", 0.25, 0.25, 0.2518], ["Si", 0.0, 0.5, 0.2518], ["Si", 0.25, 0.75, 0.2518], ["Si", 0.5, 0.0, 0.2518], ["Si", 0.75, 0.25, 0.2518], ["Si", 0.5, 0.5, 0.2518], ["Si", 0.75, 0.75, 0.2518], ["Si", 0.125, 0.375, 0.2098], ["Si", 0.375, 0.125, 0.2098], ["Si", 0.125, 0.875, 0.2098], ["Si", 0.375, 0.625, 0.2098], ["Si", 0.625, 0.375, 0.2098], ["Si", 0.875, 0.125, 0.2098], ["Si", 0.625, 0.875, 0.2098], ["Si", 0.875, 0.625, 0.2098], ["Si", 0.0, 0.25, 0.1679], ["Si", 0.25, 0.0, 0.1679], ["Si", 0.0, 0.75, 0.1679], ["Si", 0.25, 0.5, 0.1679], ["Si", 0.5, 0.25, 0.1679], ["Si", 0.75, 0.0, 0.1679], ["Si", 0.5, 0.75, 0.1679], ["Si", 0.75, 0.5, 0.1679], ["Si", 0.125, 0.125, 0.1259], ["Si", 0.375, 0.375, 0.1259], ["Si", 0.125, 0.625, 0.1259], ["Si", 0.375, 0.875, 0.1259], ["Si", 0.625, 0.125, 0.1259], ["Si", 0.875, 0.375, 0.1259], ["Si", 0.625, 0.625, 0.1259], ["Si", 0.875, 0.875, 0.1259], ["Si", 0.9958, 0.9992, 0.085], ["Si", 0.2531, 0.2533, 0.0845], ["Si", 0.9991, 0.4962, 0.0854], ["Si", 0.2467, 0.75, 0.0852], ["Si", 0.5027, 0.9993, 0.0831], ["Si", 0.7503, 0.2536, 0.0819], ["Si", 0.4981, 0.5022, 0.0795], ["Si", 0.7455, 0.7502, 0.082], ["Si", 0.1276, 0.3766, 0.0438], ["Si", 0.3931, 0.1439, 0.0438], ["Si", 0.1019, 0.855, 0.0454], ["Si", 0.3644, 0.6343, 0.0395], ["Si", 0.6214, 0.3698, 0.0354], ["Si", 0.8852, 0.1296, 0.0416], ["Si", 0.6226, 0.8764, 0.0376], ["Si", 0.8686, 0.6121, 0.0444], ["Si", 0.0617, 0.2095, 0.0033], ["Si", 0.2038, 0.9641, 0.9963], ["Si", 0.0007, 0.7124, 0.9991], ["Si", 0.2222, 0.5167, 0.9988], ["Si", 0.5228, 0.2166, 0.9902], ["Si", 0.7439, 0.022, 0.0006], ["Si", 0.445, 0.803, 0.9993], ["Si", 0.7654, 0.4898, 0.996], ["O", 0.8159, 0.0014, 0.8854], ["O", 0.9172, 0.6264, 0.5115], ["O", 0.6277, 0.7274, 0.8147], ["O", 0.4688, 0.7399, 0.6393], ["O", 0.8817, 0.4846, 0.6959], ["O", 0.6086, 0.1597, 0.5279], ["Ge", 0.2697, 0.1578, 0.5484], ["Ge", 0.7924, 0.2152, 0.7103], ["Si", 0.4834, 0.7044, 0.8238], ["O", 0.695, 0.5821, 0.9644], ["O", 0.8604, 0.0956, 0.5932], ["O", 0.8261, 0.4419, 0.8276], ["O", 0.5549, 0.4553, 0.639], ["Ge", 0.7774, 0.7943, 0.6457], ["O", 0.7972, 0.2372, 0.9143], ["O", 0.2371, 0.8679, 0.7349], ["O", 0.1755, 0.5547, 0.5241], ["Ge", 0.7299, 0.6326, 0.9143], ["O", 0.4686, 0.2359, 0.9443], ["Ge", 0.1467, 0.8257, 0.5639], ["O", 0.3748, 0.254, 0.5208], ["O", 0.5699, 0.1036, 0.7597], ["Ge", 0.7745, 0.3086, 0.8044], ["O", 0.2988, 0.7736, 0.554], ["O", 0.0042, 0.858, 0.8925], ["Si", 0.493, 0.4957, 0.8734], ["O", 0.8712, 0.773, 0.8091], ["O", 0.0392, 0.5425, 0.6395], ["O", 0.6313, 0.2884, 0.6997], ["O", 0.7075, 0.8943, 0.7646], ["O", 0.4809, 0.5938, 0.7052], ["O", 0.1357, 0.1347, 0.8493], ["O", 0.4011, 0.7646, 0.7874], ["O", 0.6332, 0.1158, 0.9859], ["O", 0.1029, 0.3146, 0.659], ["O", 0.6034, 0.1324, 0.8857], ["Ge", 0.4667, 0.1225, 0.5074], ["O", 0.8186, 0.8842, 0.5326], ["Ge", 0.0796, 0.651, 0.4933], ["O", 0.278, 0.5374, 0.7571], ["O", 0.623, 0.4058, 0.5178], ["O", 0.4604, 0.5562, 0.8282], ["Si", 0.1619, 0.6168, 0.6309], ["O", 0.0367, 0.5631, 0.4479], ["Ge", 0.9244, 0.3182, 0.9307], ["O", 0.5377, 0.919, 0.708], ["Si", 0.5691, 0.5439, 0.5132], ["O", 0.6256, 0.3481, 0.7879], ["O", 0.3099, 0.4126, 0.6809], ["O", 0.112, 0.6168, 0.9867], ["Ge", 0.3253, 0.5536, 0.7059], ["O", 0.4432, 0.556, 0.5393], ["O", 0.1247, 0.1767, 0.5267], ["O", 0.3803, 0.3783, 0.4317], ["O", 0.0254, 0.0723, 0.4604], ["O", 0.8859, 0.8283, 0.6092], ["Si", 0.5895, 0.313, 0.6473], ["O", 0.1656, 0.3106, 0.738], ["O", 0.863, 0.4102, 0.4213], ["Ge", 0.2715, 0.8591, 0.7873], ["Ge", 0.5529, 0.6083, 0.6567], ["O", 0.7852, 0.18, 0.8348], ["Ge", 0.7963, 0.7295, 0.5142], ["O", 0.4425, 0.7721, 0.8665], ["O", 0.2284, 0.1943, 0.4523], ["O", 0.4607, 0.7628, 0.9513], ["Ge", 0.5493, 0.2603, 0.7519], ["O", 0.0353, 0.2278, 0.9539], ["O", 0.8863, 0.2524, 0.6717], ["Si", 0.7521, 0.1314, 0.8814], ["Si", 0.1434, 0.8646, 0.9089], ["O", 0.2308, 0.3478, 0.8212], ["Ge", 0.2719, 0.3813, 0.7719], ["Ge", 0.5139, 0.8893, 0.6554], ["Si", 0.6927, 0.2759, 0.5133], ["O", 0.3709, 0.88, 0.432], ["O", 0.183, 0.1126, 0.0042], ["O", 0.8705, 0.584, 0.8943], ["Ge", 0.1234, 0.8161, 0.7002], ["O", 0.0699, 0.7977, 0.5178], ["O", 0.2673, 0.1644, 0.6014], ["Si", 0.0997, 0.1911, 0.4778], ["O", 0.0288, 0.3185, 0.4687], ["Ge", 0.0781, 0.2678, 0.8248], ["Si", 0.9275, 0.4977, 0.8594], ["Si", 0.4829, 0.2145, 0.8945], ["Si", 0.8264, 0.2434, 0.592], ["Ge", 0.3001, 0.6103, 0.5531], ["O", 0.664, 0.9065, 0.6361], ["O", 0.2081, 0.7127, 0.4604], ["O", 0.6967, 0.265, 0.6177], ["O", 0.4016, 0.3059, 0.7506], ["Si", 0.7399, 0.7614, 0.7849], ["O", 0.494, 0.3483, 0.8726], ["O", 0.6654, 0.645, 0.5316], ["O", 0.5338, 0.5542, 0.4636], ["O", 0.2713, 0.555, 0.6036], ["O", 0.1413, 0.7939, 0.8116], ["O", 0.9257, 0.7625, 0.9605], ["O", 0.0265, 0.5708, 0.8306], ["O", 0.7061, 0.6477, 0.6483], ["O", 0.8706, 0.4126, 0.9706], ["Ge", 0.8635, 0.88, 0.921], ["O", 0.3576, 0.0254, 0.5322], ["O", 0.8452, 0.2656, 0.7577], ["O", 0.4761, 0.2232, 0.6396], ["O", 0.1407, 0.9353, 0.9529], ["O", 0.7469, 0.0609, 0.7077], ["O", 0.0182, 0.6734, 0.7453], ["O", 0.2149, 0.733, 0.9139], ["O", 0.6276, 0.5498, 0.8842], ["O", 0.8889, 0.8906, 0.4301], ["O", 0.5085, 0.0672, 0.4588], ["O", 0.3694, 0.1428, 0.8737], ["O", 0.2373, 0.942, 0.8809], ["Si", 0.6405, 0.992, 0.7351], ["O", 0.2244, 0.6558, 0.678], ["O", 0.8097, 0.2712, 0.5428], ["Ge", 0.9659, 0.3987, 0.6546], ["O", 0.9939, 0.3861, 0.8863], ["O", 0.7305, 0.7897, 0.9095], ["Ge", 0.3724, 0.7069, 0.91], ["O", 0.3041, 0.0043, 0.8076], ["O", 0.8694, 0.7742, 0.6898], ["O", 0.3506, 0.9263, 0.9975], ["O", 0.756, 0.6487, 0.7513], ["O", 0.123, 0.7472, 0.6111], ["O", 0.8311, 0.9786, 0.9638], ["Ge", 0.9047, 0.9512, 0.5744], ["Ge", 0.8792, 0.6322, 0.7167], ["O", 0.2809, 0.1682, 0.6812], ["O", 0.2777, 0.4238, 0.9678], ["O", 0.7293, 0.2522, 0.4651], ["Ge", 0.0142, 0.7038, 0.8005], ["O", 0.4016, 0.9906, 0.6379], ["O", 0.3932, 0.5493, 0.9059], ["Si", 0.2127, 0.2995, 0.6903], ["Si", 0.2632, 0.0604, 0.8529], ["Si", 0.3576, 0.134, 0.64], ["O", 0.7298, 0.7497, 0.4644], ["O", 0.9171, 0.3555, 0.6045], ["O", 0.0693, 0.9656, 0.5735]]}, "structure_after_r2scan": {"lattice_angstrom": [[10.88, 0.0, 0.0], [0.0, 10.88, 0.0], [0.0, 0.0, 32.404]], "sites_fractional": [["Si", 0.9841, 0.9961, 0.4185], ["Si", 0.2897, 0.2671, 0.4142], ["Si", 0.0203, 0.4127, 0.4356], ["Si", 0.2587, 0.7828, 0.4221], ["Si", 0.4725, 0.9808, 0.4179], ["Si", 0.7768, 0.2944, 0.4196], ["Si", 0.4795, 0.485, 0.4233], ["Si", 0.7773, 0.7915, 0.4198], ["Si", 0.133, 0.3677, 0.3763], ["Si", 0.385, 0.1237, 0.3728], ["Si", 0.1263, 0.8872, 0.3776], ["Si", 0.369, 0.6304, 0.3835], ["Si", 0.6226, 0.3843, 0.3795], ["Si", 0.8723, 0.1372, 0.3795], ["Si", 0.6249, 0.8796, 0.3774], ["Si", 0.8645, 0.6422, 0.3758], ["Si", 0.0021, 0.2489, 0.3354], ["Si", 0.2505, 0.0032, 0.3341], ["Si", 0.0055, 0.7533, 0.3366], ["Si", 0.2519, 0.5056, 0.3374], ["Si", 0.5086, 0.2551, 0.3349], ["Si", 0.7512, 0.0065, 0.3364], ["Si", 0.4986, 0.7469, 0.3377], ["Si", 0.7501, 0.5033, 0.3366], ["Si", 0.125, 0.125, 0.2938], ["Si", 0.375, 0.375, 0.2938], ["Si", 0.125, 0.625, 0.2938], ["Si", 0.375, 0.875, 0.2938], ["Si", 0.625, 0.125, 0.2938], ["Si", 0.875, 0.375, 0.2938], ["Si", 0.625, 0.625, 0.2938], ["Si", 0.875, 0.875, 0.2938], ["Si", 0.0, 0.0, 0.2518], ["Si", 0.25, 0.25, 0.2518], ["Si", 0.0, 0.5, 0.2518], ["Si", 0.25, 0.75, 0.2518], ["Si", 0.5, 0.0, 0.2518], ["Si", 0.75, 0.25, 0.2518], ["Si", 0.5, 0.5, 0.2518], ["Si", 0.75, 0.75, 0.2518], ["Si", 0.125, 0.375, 0.2098], ["Si", 0.375, 0.125, 0.2098], ["Si", 0.125, 0.875, 0.2098], ["Si", 0.375, 0.625, 0.2098], ["Si", 0.625, 0.375, 0.2098], ["Si", 0.875, 0.125, 0.2098], ["Si", 0.625, 0.875, 0.2098], ["Si", 0.875, 0.625, 0.2098], ["Si", 0.0, 0.25, 0.1679], ["Si", 0.25, 0.0, 0.1679], ["Si", 0.0, 0.75, 0.1679], ["Si", 0.25, 0.5, 0.1679], ["Si", 0.5, 0.25, 0.1679], ["Si", 0.75, 0.0, 0.1679], ["Si", 0.5, 0.75, 0.1679], ["Si", 0.75, 0.5, 0.1679], ["Si", 0.125, 0.125, 0.1259], ["Si", 0.375, 0.375, 0.1259], ["Si", 0.125, 0.625, 0.1259], ["Si", 0.375, 0.875, 0.1259], ["Si", 0.625, 0.125, 0.1259], ["Si", 0.875, 0.375, 0.1259], ["Si", 0.625, 0.625, 0.1259], ["Si", 0.875, 0.875, 0.1259], ["Si", 0.0009, 0.9942, 0.0854], ["Si", 0.2529, 0.2548, 0.0865], ["Si", 0.9997, 0.4941, 0.0861], ["Si", 0.2529, 0.7442, 0.0855], ["Si", 0.4952, 0.0011, 0.0817], ["Si", 0.7561, 0.2492, 0.0816], ["Si", 0.5039, 0.4977, 0.0798], ["Si", 0.7483, 0.7467, 0.0827], ["Si", 0.132, 0.3773, 0.0457], ["Si", 0.3682, 0.1426, 0.039], ["Si", 0.107, 0.8486, 0.0467], ["Si", 0.3722, 0.6273, 0.0401], ["Si", 0.6269, 0.3635, 0.0349], ["Si", 0.8931, 0.1226, 0.0414], ["Si", 0.6262, 0.8746, 0.0396], ["Si", 0.8703, 0.6073, 0.0444], ["Si", 0.0771, 0.2041, 0.0077], ["Si", 0.2187, 0.9484, 0.9985], ["Si", 0.008, 0.7054, 0.0018], ["Si", 0.2297, 0.5111, 0.0004], ["Si", 0.5268, 0.2092, 0.9923], ["Si", 0.7489, 0.0137, 0.0018], ["Si", 0.4603, 0.7896, 0.0012], ["Si", 0.7775, 0.4754, 0.9968], ["O", 0.8342, 0.9859, 0.8859], ["O", 0.9204, 0.6356, 0.491], ["O", 0.6394, 0.7124, 0.8123], ["O", 0.4935, 0.7157, 0.6386], ["O", 0.9029, 0.4619, 0.6957], ["O", 0.6238, 0.1469, 0.5282], ["Ge", 0.2851, 0.1397, 0.5461], ["Ge", 0.8202, 0.1929, 0.7094], ["Si", 0.4969, 0.6884, 0.8243], ["O", 0.7105, 0.5634, 0.9627], ["O", 0.8847, 0.0779, 0.5914], ["O", 0.8527, 0.4228, 0.8267], ["O", 0.5811, 0.4309, 0.6382], ["Ge", 0.804, 0.77, 0.6431], ["O", 0.8229, 0.2189, 0.9169], ["O", 0.2504, 0.8562, 0.7362], ["O", 0.2052, 0.5481, 0.5189], ["Ge", 0.7489, 0.6143, 0.9133], ["O", 0.4806, 0.2284, 0.945], ["Ge", 0.1638, 0.8063, 0.5707], ["O", 0.3895, 0.2387, 0.5197], ["O", 0.6029, 0.0791, 0.7586], ["Ge", 0.7975, 0.2889, 0.8047], ["O", 0.3138, 0.7624, 0.5562], ["O", 0.0227, 0.8428, 0.8954], ["Si", 0.5116, 0.4809, 0.8738], ["O", 0.8849, 0.744, 0.8101], ["O", 0.0566, 0.5322, 0.6401], ["O", 0.6557, 0.2652, 0.6994], ["O", 0.7365, 0.8701, 0.7618], ["O", 0.5113, 0.5701, 0.7044], ["O", 0.1551, 0.1211, 0.8537], ["O", 0.4102, 0.7472, 0.7886], ["O", 0.6371, 0.1078, 0.9881], ["O", 0.1354, 0.3095, 0.6568], ["O", 0.6242, 0.1226, 0.8887], ["Ge", 0.4838, 0.1094, 0.5061], ["O", 0.8316, 0.8763, 0.5316], ["Ge", 0.0911, 0.6436, 0.4927], ["O", 0.3136, 0.5056, 0.7574], ["O", 0.6355, 0.3935, 0.5211], ["O", 0.475, 0.5405, 0.8289], ["Si", 0.1849, 0.6007, 0.6339], ["O", 0.0847, 0.536, 0.45], ["Ge", 0.9475, 0.3034, 0.9336], ["O", 0.5659, 0.8975, 0.7055], ["Si", 0.5851, 0.5318, 0.5142], ["O", 0.6487, 0.3274, 0.7871], ["O", 0.3497, 0.3814, 0.6819], ["O", 0.1204, 0.613, 0.989], ["Ge", 0.3572, 0.5246, 0.706], ["O", 0.4663, 0.551, 0.5436], ["O", 0.1382, 0.162, 0.5265], ["O", 0.3839, 0.3704, 0.4335], ["O", 0.034, 0.0551, 0.4619], ["O", 0.9123, 0.8089, 0.6072], ["Si", 0.6133, 0.2886, 0.6471], ["O", 0.1918, 0.2862, 0.7357], ["O", 0.8725, 0.4121, 0.4248], ["Ge", 0.2836, 0.8444, 0.7891], ["Ge", 0.5792, 0.5845, 0.6551], ["O", 0.8042, 0.1649, 0.8368], ["Ge", 0.802, 0.729, 0.5084], ["O", 0.4596, 0.7557, 0.8673], ["O", 0.2344, 0.1843, 0.452], ["O", 0.4826, 0.7496, 0.953], ["Ge", 0.5761, 0.235, 0.7515], ["O", 0.0598, 0.2144, 0.9576], ["O", 0.9245, 0.2318, 0.674], ["Si", 0.7725, 0.1172, 0.8837], ["Si", 0.1613, 0.8528, 0.9118], ["O", 0.2523, 0.3206, 0.82], ["Ge", 0.2977, 0.3501, 0.7711], ["Ge", 0.5394, 0.8661, 0.6529], ["Si", 0.7061, 0.2651, 0.5141], ["O", 0.3707, 0.881, 0.4336], ["O", 0.2182, 0.1045, 0.0094], ["O", 0.8904, 0.5604, 0.8956], ["Ge", 0.1417, 0.7998, 0.7023], ["O", 0.0616, 0.7479, 0.5351], ["O", 0.2918, 0.1434, 0.5994], ["Si", 0.1069, 0.1763, 0.4778], ["O", 0.0297, 0.2996, 0.4689], ["Ge", 0.0972, 0.246, 0.8249], ["Si", 0.95, 0.4766, 0.8606], ["Si", 0.5009, 0.202, 0.896], ["Si", 0.8495, 0.2248, 0.5911], ["Ge", 0.3178, 0.5989, 0.5528], ["O", 0.6897, 0.8817, 0.6337], ["O", 0.1824, 0.7521, 0.4637], ["O", 0.7251, 0.2396, 0.62], ["O", 0.4241, 0.2629, 0.7534], ["Si", 0.7568, 0.7373, 0.7838], ["O", 0.5103, 0.3334, 0.8725], ["O", 0.6875, 0.6317, 0.5299], ["O", 0.5404, 0.5399, 0.4657], ["O", 0.2843, 0.5401, 0.6028], ["O", 0.1521, 0.7795, 0.8121], ["O", 0.9347, 0.7547, 0.9624], ["O", 0.0503, 0.5518, 0.8328], ["O", 0.7317, 0.6239, 0.6458], ["O", 0.8881, 0.3962, 0.9735], ["Ge", 0.8773, 0.8661, 0.9224], ["O", 0.3753, 0.0095, 0.53], ["O", 0.8652, 0.2384, 0.7583], ["O", 0.5014, 0.197, 0.6392], ["O", 0.1554, 0.9341, 0.9542], ["O", 0.7759, 0.0387, 0.7053], ["O", 0.036, 0.6489, 0.7466], ["O", 0.2365, 0.7238, 0.919], ["O", 0.6493, 0.5316, 0.8821], ["O", 0.8887, 0.8863, 0.4308], ["O", 0.5245, 0.0597, 0.457], ["O", 0.3908, 0.1247, 0.8751], ["O", 0.2569, 0.9248, 0.8827], ["Si", 0.6702, 0.9686, 0.7326], ["O", 0.2501, 0.6227, 0.6808], ["O", 0.8251, 0.2579, 0.5429], ["Ge", 0.9914, 0.3822, 0.6542], ["O", 0.0147, 0.3654, 0.8877], ["O", 0.7511, 0.7707, 0.907], ["Ge", 0.3929, 0.6931, 0.9123], ["O", 0.3152, 0.9898, 0.8091], ["O", 0.8925, 0.75, 0.6881], ["O", 0.3639, 0.9109, 0.9978], ["O", 0.7742, 0.6256, 0.7501], ["O", 0.1588, 0.7434, 0.6213], ["O", 0.8288, 0.9655, 0.9638], ["Ge", 0.9267, 0.9327, 0.5722], ["Ge", 0.8999, 0.6096, 0.7163], ["O", 0.3015, 0.1427, 0.6784], ["O", 0.2854, 0.4221, 0.9682], ["O", 0.7377, 0.2485, 0.4655], ["Ge", 0.0304, 0.6812, 0.8015], ["O", 0.4251, 0.9665, 0.6363], ["O", 0.4168, 0.5358, 0.9076], ["Si", 0.2411, 0.2768, 0.6883], ["Si", 0.2816, 0.0445, 0.8554], ["Si", 0.3813, 0.1099, 0.6376], ["O", 0.7138, 0.7642, 0.4638], ["O", 0.9393, 0.3365, 0.6049], ["O", 0.0915, 0.9513, 0.5741]]}, "definitions": "The barrier for holes is the channel's valence edge less the insulator's, and that for electrons is the insulator's conduction edge less the channel's. By our own rule, the glass's valence edge passes over one filled level for every 20 anions, which in oxides usually puts it 0.2 to 0.7 eV under the highest, and with nitrogen can put it further. Its conduction edge passes over up to as many empty levels that are spread over fewer than ten atoms.", "notes_on_the_results": {"why_null": "Most of this design's stacks have no gap, so charge can cross their interfaces and pin the line-up. The mean barriers are left null, as are those of each stack with no gap."}, "run_times": ["r²SCAN and HSE06 on the channel's crystal in our DFT code (8 atoms): 26 s on 16 vCPUs (Intel Xeon).", "melt, quench and vibrations of the glass with PET-MAD, 6 runs (114 atoms): 2,387 to 2,602 s each on 4 vCPUs (AMD EPYC).", "r²SCAN relaxation of the glass in our DFT code, 6 runs (114 atoms): 89 to 183 s each on 16 vCPUs (AMD EPYC).", "levels of the glass in our DFT code, once with HSE06 and twice with dielectric-dependent PBE0, 6 runs (114 atoms): 333 to 648 s each on 16 vCPUs (AMD EPYC, Intel Xeon).", "melt and quench of the insulator on the channel with PET-MAD, 10 runs (230 atoms): 925 to 3,990 s each on 16 vCPUs (AMD EPYC).", "r²SCAN relaxation of the stack in our DFT code, 10 runs (230 atoms): 112 to 563 s each on 16 vCPUs (AMD EPYC, Intel Xeon)."]}